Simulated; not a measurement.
{"material": "amorphous SiO₂/largely crystalline HfO₂ with an oxide layer of 75% Sm and 25% P", "family": "dipole layers between amorphous silica and largely crystalline hafnia", "design": {"dopant": "Sm", "codopant": "P", "share": 25}, "added_cations_1e14_per_cm2": {"P": 1.81, "Sm": 5.44}, "method": "Learned potentials made this structure. NEP89 quenched the two films, and PET-MAD relaxed them, and then, with every mass set to 25 u, melted the middle of the stack at 5000 K, held it at 3200 K for 4.5 ps, cooled it to 1400 K in 9 ps and then to 100 K, and relaxed it. r²SCAN in our DFT code at 500 eV (PAW, Γ point, dipole correction) then relaxed it for up to 12 steps, towards 0.12 eV/Å. Atoms tagged 0 stayed where the potentials put them, and those tagged 2 moved as one body. The undoped stacks' and crystalline oxides' values were calculated beforehand in our DFT code, with the same PAW files. A threshold shift is the vacuum step of a blank, which is the same stack with a layer of HfO₂, less this stack's. The learned potential is poor for open 4f shells, so it melted Y in place of Sm, and only the DFT relaxation tells the two apart. There Sm is trivalent, with its 4f electrons held in the core, so their levels are left out of the gap. In trials with P alone, no chain of bonds joined the silica to the hafnia in 3 of 16 cells. The shift of such a cell is that of two separate faces with the oxide between them, and not of a bonded gate stack.", "check_against_measurements": "This method missed its check: for six elements, differences between mean shifts were 0.32 V off, where 0.25 was allowed and predicting no change gives 0.44. That supports a large change's direction, and not its size. The other quantities are unchecked. No measured shift was compared for P. No measured shift was compared for Sm.", "limits": "There is no silicon channel, gate metal or fixed charge, and the layer was put at the interface by hand. The potentials have no explicit long-range electrostatics. PET-MAD's energies favour large dipoles more than r²SCAN's do, so it probably exaggerates differences between layers. The slab's free faces can set its gap. The melt's height is fixed by an assumed volume for each oxide, which the added thickness mostly repeats.", "note": "This is one small glass. Its step scatters from glass to glass by 0.6 to 1.2 V, depending on the layer, so only the mean of many is a prediction. A state's shares are as our DFT code divides it among the atoms, and another division would give other shares.", "caution": "Some of these results are doubtful; see the notes after them.", "zero_of_the_shifts": "The blank only adds HfO₂ to HfO₂, which should shift nothing, yet its vacuum step lies 0.26 ± 0.05 V from that of the stack with no layer, for an unknown cause. So the zero of these shifts is unsure by about that much, and those from the blank were mostly more negative than the measured ones.", "threshold_shift_of_all_cells_V": {"mean": -0.531, "standard_error": 0.08, "cells": 126, "mean_from_the_stack_with_no_layer": -0.278}, "r2SCAN": {"vacuum_step_hafnia_less_silica_eV": -1.65, "slab_gap_eV": 3.483, "highest_filled_state_shares": {"O": 0.93, "Si": 0.0, "Hf": 0.01, "Sm": 0.06, "P": 0.0}, "lowest_empty_state_shares": {"O": 0.41, "Si": 0.0, "Hf": 0.58, "Sm": 0.0, "P": 0.0}, "threshold_shift_V": 0.559, "largest_force_left_eV_per_angstrom": 0.468, "dopants": {"P": {"effective_coordination_number": 3.96, "oxygen_bond_angstrom": 1.545, "share_of_its_oxygens_on_Si": 0.12, "share_of_its_oxygens_on_Hf": 0.62}, "Sm": {"effective_coordination_number": 4.52, "oxygen_bond_angstrom": 2.277, "share_of_its_oxygens_on_Si": 0.23, "share_of_its_oxygens_on_Hf": 0.59}}, "Si_O_Si_bridges": 45, "oxygens_on_one_Si": 6, "O_O_bonds": 0}, "structure_from_the_learned_potentials": {"cell_angstrom": [10.5, 10.5, 30.0], "elements": "O O O Si O O Si Si O O O O O O Si O O Si Si O O O Si O O Si Si Si Si O O O Si Si O O O O O O O O O Si O Si O O O O O O Si Si Si O Si O Si O Si O O Si O Si Si O O O O O O O Hf Hf O O O Hf O O O Hf O Hf Hf O O O O Hf O Hf O O Hf O Hf O Hf O O Hf O Hf O O O O O O Hf O O O O Hf Hf Hf O O O O O Hf O Hf O O O Hf Hf Hf O O Hf O Hf O O O O O O Sm O O O O Sm Sm P Sm O O P O O O Sm O O Sm O O", "tags": "0101010001001100011110011111000000101000011100110011001110000000111100112121111221111222211111112111122221221222211122112221111212112112212211211111111111111111111111", "positions_angstrom": [[1.491, 1.993, 8.912], [2.321, 4.177, 10.366], [9.067, 2.102, 5.406], [5.201, 10.175, 12.763], [9.126, 8.83, 7.564], [2.999, 2.907, 12.55], [10.117, 4.784, 8.288], [3.852, 3.66, 6.575], [1.049, 8.034, 7.631], [5.178, 8.555, 10.063], [8.272, 7.332, 5.564], [5.706, 0.946, 8.133], [6.613, 0.336, 16.525], [0.322, 10.178, 8.905], [5.2, 6.271, 7.19], [8.322, 10.027, 5.369], [3.523, 3.583, 8.135], [0.84, 0.827, 9.869], [2.27, 4.254, 11.988], [0.677, 4.372, 12.363], [7.562, 7.521, 10.548], [2.605, 4.09, 5.663], [10.39, 8.672, 8.567], [10.14, 1.506, 10.71], [9.389, 6.099, 11.852], [8.635, 1.949, 11.26], [6.636, 8.837, 10.592], [9.847, 4.615, 11.442], [1.323, 4.971, 6.038], [8.034, 4.657, 5.76], [4.728, 7.453, 6.184], [4.507, 6.543, 8.637], [7.152, 0.854, 8.884], [3.943, 8.838, 6.48], [2.73, 8.075, 10.417], [4.949, 4.838, 6.486], [10.147, 4.681, 9.864], [9.481, 3.463, 7.584], [6.614, 1.457, 5.688], [8.233, 0.871, 7.665], [0.058, 4.29, 5.298], [7.319, 9.943, 9.653], [5.105, 1.177, 12.274], [3.933, 7.934, 9.299], [1.112, 4.947, 7.666], [1.286, 8.006, 6.018], [7.551, 1.934, 10.028], [3.854, 2.092, 10.221], [4.82, 10.1, 6.053], [6.773, 6.34, 7.451], [8.748, 3.505, 11.733], [10.1, 7.878, 9.952], [9.26, 3.594, 5.967], [5.319, 1.043, 6.543], [2.77, 2.954, 9.379], [1.812, 0.082, 10.983], [4.4, 2.5, 11.707], [9.29, 6.03, 7.649], [9.034, 8.709, 5.94], [0.013, 8.662, 5.29], [8.076, 6.075, 6.567], [2.578, 8.879, 5.63], [1.52, 6.485, 5.541], [8.101, 0.973, 6.043], [3.779, 9.453, 12.48], [2.424, 9.183, 11.612], [9.058, 7.525, 11.158], [1.342, 8.675, 12.716], [3.565, 8.89, 8.059], [4.25, 2.17, 6.147], [5.361, 3.739, 11.879], [8.43, 1.016, 12.528], [6.88, 5.377, 24.004], [2.657, 6.735, 21.186], [4.168, 5.614, 24.104], [6.751, 3.425, 19.147], [6.477, 6.392, 13.747], [1.246, 10.396, 20.62], [9.489, 10.193, 19.396], [4.284, 1.712, 24.143], [8.192, 0.263, 24.145], [7.984, 1.778, 18.899], [7.646, 4.039, 20.996], [9.642, 1.628, 20.125], [5.757, 4.596, 17.741], [6.949, 7.305, 23.317], [1.385, 3.57, 22.534], [5.246, 7.327, 24.536], [10.465, 3.495, 24.123], [2.402, 8.162, 18.932], [9.945, 7.643, 20.386], [8.112, 8.823, 20.17], [10.038, 6.484, 14.799], [10.41, 6.866, 16.779], [8.412, 1.316, 21.743], [10.016, 3.645, 20.003], [9.542, 9.085, 23.939], [3.341, 9.468, 21.97], [4.211, 3.382, 16.925], [1.838, 7.233, 15.923], [6.705, 6.466, 17.914], [8.008, 8.063, 24.71], [8.295, 6.188, 22.172], [9.158, 5.114, 23.697], [5.675, 1.961, 22.71], [3.873, 5.088, 20.303], [2.698, 2.121, 23.061], [4.878, 5.402, 22.289], [2.503, 2.05, 16.755], [2.313, 5.027, 23.54], [2.962, 0.004, 24.303], [8.467, 9.018, 22.228], [6.37, 3.883, 22.555], [4.834, 6.716, 19.564], [6.681, 10.32, 20.546], [4.049, 4.538, 15.438], [10.241, 6.774, 24.183], [4.157, 8.941, 23.773], [1.108, 4.112, 18.839], [0.64, 8.907, 19.476], [4.615, 3.662, 24.618], [5.476, 0.022, 24.263], [8.003, 3.302, 23.602], [5.34, 2.068, 18.305], [8.978, 9.488, 15.008], [8.997, 5.547, 20.304], [8.33, 6.938, 16.737], [9.369, 1.806, 23.48], [5.429, 7.334, 16.723], [0.19, 0.357, 24.09], [5.247, 3.684, 20.536], [6.05, 0.218, 18.656], [6.812, 0.122, 22.637], [3.83, 8.289, 20.346], [2.136, 4.004, 20.718], [2.861, 7.355, 23.999], [1.671, 0.225, 22.57], [0.207, 5.845, 18.525], [1.277, 6.832, 22.791], [5.782, 8.776, 22.37], [0.338, 1.873, 21.964], [0.042, 5.2, 22.081], [0.819, 8.801, 22.906], [7.392, 9.191, 18.291], [2.915, 5.566, 12.698], [9.912, 10.216, 13.296], [5.655, 10.217, 14.329], [8.054, 4.885, 18.61], [0.123, 1.149, 16.192], [4.18, 10.219, 16.286], [4.989, 5.006, 13.585], [8.898, 10.254, 16.985], [5.331, 0.487, 15.66], [8.052, 7.456, 14.481], [6.418, 9.355, 12.109], [7.48, 6.988, 19.797], [0.998, 2.116, 16.978], [0.594, 3.617, 16.863], [10.485, 8.711, 17.525], [0.74, 1.896, 18.542], [3.603, 8.242, 17.021], [9.067, 8.481, 12.444], [3.106, 4.444, 18.428], [1.402, 6.766, 13.861], [5.027, 1.957, 15.456], [4.54, 9.512, 18.922]]}, "structure_after_r2SCAN": {"cell_angstrom": [10.5, 10.5, 30.0], "elements": "O O O Si O O Si Si O O O O O O Si O O Si Si O O O Si O O Si Si Si Si O O O Si Si O O O O O O O O O Si O Si O O O O O O Si Si Si O Si O Si O Si O O Si O Si Si O O O O O O O Hf Hf O O O Hf O O O Hf O Hf Hf O O O O Hf O Hf O O Hf O Hf O Hf O O Hf O Hf O O O O O O Hf O O O O Hf Hf Hf O O O O O Hf O Hf O O O Hf Hf Hf O O Hf O Hf O O O O O O Sm O O O O Sm Sm P Sm O O P O O O Sm O O Sm O O", "tags": "0101010001001100011110011111000000101000011100110011001110000000111100112121111221111222211111112111122221221222211122112221111212112112212211211111111111111111111111", "positions_angstrom": [[1.491, 1.993, 8.912], [2.31, 4.134, 10.338], [9.067, 2.102, 5.406], [5.251, 10.282, 12.689], [9.126, 8.83, 7.564], [3.068, 2.886, 12.504], [10.117, 4.784, 8.288], [3.852, 3.66, 6.575], [1.049, 8.034, 7.631], [5.254, 8.523, 10.039], [8.272, 7.332, 5.564], [5.706, 0.946, 8.133], [6.661, 0.795, 16.336], [0.277, 10.198, 8.898], [5.2, 6.271, 7.19], [8.322, 10.027, 5.369], [3.523, 3.583, 8.135], [0.79, 0.854, 9.855], [2.267, 4.202, 11.953], [0.666, 4.201, 12.344], [7.649, 7.523, 10.616], [2.605, 4.09, 5.663], [10.39, 8.672, 8.567], [10.102, 1.571, 10.694], [9.644, 6.174, 11.89], [8.59, 2.034, 11.232], [6.696, 8.82, 10.613], [9.87, 4.632, 11.433], [1.323, 4.971, 6.038], [8.034, 4.657, 5.76], [4.728, 7.453, 6.184], [4.507, 6.543, 8.637], [7.152, 0.854, 8.884], [3.943, 8.838, 6.48], [2.779, 8.135, 10.422], [4.949, 4.838, 6.486], [10.158, 4.698, 9.858], [9.481, 3.463, 7.584], [6.614, 1.457, 5.688], [8.233, 0.871, 7.665], [0.058, 4.29, 5.298], [7.348, 9.957, 9.677], [5.271, 1.278, 12.176], [3.97, 7.948, 9.302], [1.112, 4.947, 7.666], [1.286, 8.006, 6.018], [7.524, 1.975, 9.991], [3.845, 2.029, 10.167], [4.82, 10.1, 6.053], [6.773, 6.34, 7.451], [8.672, 3.61, 11.677], [10.148, 7.886, 9.955], [9.26, 3.594, 5.967], [5.319, 1.043, 6.543], [2.769, 2.925, 9.356], [1.774, 0.131, 10.96], [4.447, 2.527, 11.594], [9.29, 6.03, 7.649], [9.034, 8.709, 5.94], [0.013, 8.662, 5.29], [8.076, 6.075, 6.567], [2.578, 8.879, 5.63], [1.52, 6.485, 5.541], [8.101, 0.973, 6.043], [3.813, 9.629, 12.389], [2.448, 9.263, 11.584], [9.152, 7.593, 11.221], [1.426, 8.758, 12.723], [3.565, 8.89, 8.059], [4.25, 2.17, 6.147], [5.331, 3.825, 11.645], [8.372, 1.146, 12.524], [6.63, 5.522, 23.81], [2.45, 6.832, 21.018], [3.918, 5.759, 23.91], [6.563, 3.509, 18.987], [6.359, 6.594, 13.442], [0.925, 10.705, 20.411], [9.245, 10.287, 19.303], [4.034, 1.856, 23.95], [7.942, 0.408, 23.952], [7.801, 1.886, 18.737], [7.448, 4.153, 20.825], [9.468, 1.7, 20.007], [5.589, 4.677, 17.539], [6.699, 7.45, 23.124], [1.136, 3.715, 22.341], [4.996, 7.472, 24.343], [10.215, 3.639, 23.93], [2.203, 8.358, 18.848], [9.715, 7.747, 20.187], [7.846, 8.96, 19.966], [9.758, 6.666, 14.798], [10.248, 7.064, 16.687], [8.176, 1.443, 21.56], [9.845, 3.696, 19.794], [9.292, 9.23, 23.745], [3.053, 9.597, 21.763], [4.012, 3.534, 16.762], [1.655, 7.347, 15.823], [6.512, 6.531, 17.783], [7.758, 8.208, 24.517], [8.045, 6.332, 21.979], [8.908, 5.259, 23.504], [5.425, 2.106, 22.517], [3.618, 5.179, 20.108], [2.448, 2.266, 22.868], [4.628, 5.546, 22.095], [2.356, 2.138, 16.59], [2.064, 5.172, 23.347], [2.712, 0.148, 24.109], [8.217, 9.163, 22.035], [6.12, 4.028, 22.362], [4.549, 6.782, 19.23], [6.429, 10.46, 20.346], [3.767, 4.753, 15.352], [9.991, 6.919, 23.99], [3.907, 9.086, 23.58], [0.874, 4.157, 18.579], [0.43, 9.06, 19.356], [4.365, 3.806, 24.424], [5.226, 0.167, 24.07], [7.753, 3.446, 23.408], [5.126, 2.203, 18.171], [8.839, 9.715, 15.004], [8.796, 5.664, 20.132], [8.19, 7.052, 16.792], [9.119, 1.951, 23.287], [5.467, 7.476, 16.389], [-0.06, 0.501, 23.897], [5.037, 3.83, 20.369], [5.814, 0.327, 18.411], [6.562, 0.266, 22.444], [3.66, 8.366, 20.219], [1.887, 4.108, 20.501], [2.611, 7.5, 23.806], [1.421, 0.37, 22.376], [0.048, 5.906, 18.377], [1.027, 6.977, 22.598], [5.532, 8.92, 22.177], [0.085, 2.036, 21.816], [-0.208, 5.336, 21.876], [0.569, 8.946, 22.713], [7.205, 9.393, 18.067], [2.844, 5.553, 12.603], [9.99, 10.456, 13.384], [5.585, 10.333, 14.291], [7.866, 4.977, 18.454], [0.104, 1.387, 15.531], [4.363, 10.445, 16.41], [4.985, 5.029, 13.482], [8.861, 10.706, 16.942], [5.342, 0.747, 15.545], [7.677, 7.752, 14.613], [6.446, 9.373, 12.123], [7.22, 7.107, 19.649], [0.834, 2.256, 16.561], [0.495, 3.772, 16.525], [10.371, 8.928, 17.422], [0.276, 1.873, 18.02], [3.522, 8.3, 16.881], [9.178, 8.598, 12.451], [2.883, 4.528, 18.241], [1.156, 6.744, 13.708], [4.877, 2.153, 15.218], [4.396, 9.54, 18.817]]}, "notes_on_the_results": {"known_limit": "Where our DFT code holds a lanthanide's 4f shell in the core, it uses pslibrary's PAW files with an added f projector. That projector was set by agreement with VASP, so a repeat in VASP isn't wholly independent. "}, "run_times": ["melt and quench of 2 cells with the learned potential PET-MAD, 64 runs (166 atoms): 2,978 to 6,451 s each on 4 vCPUs (AMD EPYC, Intel Xeon).", "r²SCAN relaxation in our DFT code, 128 runs (166 atoms): 169 to 1,270 s each on 16 vCPUs (AMD EPYC, Intel Xeon).", "HSE06 single point in our DFT code, 3 runs (166 atoms): 434 to 578 s each on 16 vCPUs (AMD EPYC)."]}